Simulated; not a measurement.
{"formula": "InGaP2", "space_group": "R3m", "property": "point defect", "of": {"defect": "Si on Ga's site"}, "method": {"name": "HSE06 supercell at one k-point, with the atoms held where r²SCAN left them after a search in PBEsol, and corrected for its size", "program": "VASP 6.6.1, with our DFT code for the band gap and the permittivities, and pydefect 0.10.1 for the correction", "known_error": "Twenty donors' levels were 0.13 eV from measured ones on average, but the eight deeper than 0.1 eV were 0.3 off and the worst 1.2."}, "notes": ["Charges from +1 to −1 were calculated, in a supercell of 48 atoms whose images lie 10.6 Å apart. There, at one mean-value k-point, away from Γ, VASP relaxed twelve defect structures with PBEsol, and then, with r²SCAN, the best at each charge that the defect held. A relaxation stops, often at its first step in the second functional, once it is predicted to gain under 4 meV more in the first or 8 meV in the second, and that gain is counted. One that runs out of steps may have up to 50 meV left. The size correction (after Kumagai and Oba) uses a static permittivity of 12.2 to 12.4 by axis.", "Only the nearest neighbours are listed, so longer bonds may be left out.", "A shallow level's depth isn't the hybrid's own, since the model takes its mass and permittivity from the study in r²SCAN."], "caution": "The crystal's structure or ground state is in some doubt; see the notes after the results.", "structure": {"cell": {"a": 4.014, "c": 19.761}, "sites": [["In", "3a", 0, 0, 0], ["Ga", "3a", 0, 0, 0.4997], ["P", "3a", 0, 0, 0.1293], ["P", "3a", 0, 0, 0.6187]], "relaxed_in": "r²SCAN", "starting_structure": "a calculated one from the Materials Project"}, "values": {"host_band_gap_eV": 1.49, "stable_charges": [1, 0], "transition_levels": [{"charges": "+1/0", "above_valence_band_eV": 1.47, "below_conduction_band_eV": 0.01, "kind": "shallow donor"}]}, "ground_state": {"method": "r²SCAN", "program": "our DFT code", "energy_above_hull_meV_per_atom": 42, "magnetic_order": "none"}, "notes_on_the_results": {"notes": ["VASP then ran HSE06 on two of the defect's structures and on the perfect cell, with the atoms held. Those are the states that were stable in r²SCAN or might become so, and the hybrid hasn't tested any other charge. The valence-band top is the perfect cell's highest level, moved by r²SCAN's step from its k-point to the true top, and the gap of 1.5 eV is HSE06's by our DFT code.", "As the Fermi level rises through the gap, the defect's charge goes from +1 to 0. (+1/0) is shallow: no deeper state of its electron was found, and a hydrogen-like model with a calculated band mass of 0.13 free-electron masses binds it by roughly 0.012 eV. No negative state was found to be stable in the gap.", "Counting from the valence-band top, the study from r²SCAN's energies, in the same gap, has (+1/0) shallow, about 0.012 eV from the conduction-band bottom by a hydrogen-like model.", "At a charge of +1, it has 4 P at 2.26 to 2.35 Å, where Ga had 4 P at 2.35 to 2.43 Å.", "The remaining notes are on the crystal's structure and ground state.", "Another structure of this formula, one from Alexandria in space group I-42d, lies 30 meV per atom below the crystal.", "At its size, the gap in r²SCAN is typically 20 to 40% too narrow, by our tests, and can be under half the real one."]}, "run_times": {"this_property": ["Our DFT code, r²SCAN single point (4 atoms, 108 k-points): 6 s on 4 vCPUs (AMD EPYC).", "Our DFT code, HSE06 single point with band energies (4 atoms, 196 k-points, bands at 1 k-point): 26 s on 16 vCPUs (AMD EPYC).", "Our DFT code, r²SCAN single point with band energies (4 atoms, 196 k-points, bands at 4 k-points): 5 s on 4 vCPUs (AMD EPYC).", "Our DFT code, r²SCAN DFPT Γ-point phonons, permittivity and Born charges with their ground state (4 atoms, 256 k-points, 864-point k-mesh for the density and further k-points of its own for the field's response): 25 s on 16 vCPUs (AMD EPYC).", "pydefect, finite-size charge corrections, 12 runs: 2 to 3 s each on 4 vCPUs, summing to 28 s.", "Its runs, timed or not, include those on the perfect crystal, and the semilocal search for the defect's structures."]}}